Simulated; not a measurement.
{"formula": "Ag3PbF7", "space_group": "Cm", "property": "spin–orbit splittings at the band edges", "method": {"name": "r²SCAN with spin–orbit coupling", "program": "dft", "known_error": "In our tests on 11 semiconductors with no atom heavier than tellurium, r²SCAN's split-off energies were typically 5% under the measured ones (in Carrier and Wei, arXiv:cond-mat/0403409), while its gaps are usually too narrow, and its spin splittings have had only one test against measurement (Sakano et al., arXiv:1205.3005)."}, "notes": ["The bands, and so the gap, were made self-consistent with spin–orbit coupling, with no atom moved.", "Coordinates of k are in the reciprocal axes of the conventional cell.", "The remaining notes are on the crystal's structure and ground state.", "r²SCAN puts Cu's and Ag's filled d levels too high, so such a compound's gap is typically 1 to 2 eV too narrow, and can close."], "caution": "Some of these results are doubtful; see the notes after them.", "values": {"r²SCAN_gap_without_the_coupling_eV": 0.38, "r²SCAN_gap_with_the_coupling_eV": 0.3, "valence_top_at": "near k = (0.96, 0.04, −0.5)", "conduction_bottom_at": "Γ", "valence_spin_splitting_meV": 9, "valence_spin_splitting_coefficient_α_eV_Å": 0.12, "conduction_spin_splitting_meV": 0, "conduction_spin_splitting_coefficient_α_eV_Å": 0.09}, "structure": {"cell": {"a": 7.837, "b": 7.645, "c": 6.326, "beta": 120.55}, "sites": [["Ag", "2a", 0, 0, 0], ["Ag", "4b", -0.0023, 0.2258, 0.4131], ["Pb", "2a", 0.4483, 0, 0.9042], ["F", "2a", 0.1257, 0, 0.716], ["F", "2a", 0.3655, 0, 0.1829], ["F", "2a", 0.6603, 0, 0.7904], ["F", "4b", 0.1425, 0.3073, 0.1577], ["F", "4b", 0.3576, 0.2246, 0.6771]], "relaxed_in": "r²SCAN", "starting_structure": "a calculated one from the Alexandria database"}, "ground_state": {"method": "r²SCAN", "program": "dft", "energy_above_hull_meV_per_atom": 29, "magnetic_order": "none"}, "notes_on_the_results": {"notes": ["r²SCAN's gap with the coupling, 0.30 eV, is well under HSE06's with spin–orbit coupling, 1.62, which can make the spin splittings many times too large.", "Without the coupling, neither edge is a threefold level that lies clear of the other bands, so no split-off energy is given.", "Spins at the valence edge: the band's two branches lie 9.4 meV apart. The edge lies 0.052 Å⁻¹ from the zone-boundary point k = (1, 0, −0.5), where time reversal makes them meet, and 2.0 meV higher than the band there. Near that point they part by 2αk, with a linear coefficient α of 0.12 eV Å roughly along [2 0 1], under 0.05 along [0 1 0], and next to nothing at right angles to both. The spins keep mostly to one axis, along [0 1 0]. Their component along it makes up 96% of their squared length, with each direction of k weighted by its splitting squared. But the spin–orbit field that splits the branches keeps less to one axis than the spins do, since they follow it more fully along some axes than along others. The field's share, which is the largest α² over the sum of α² along α's three principal axes, is 86%, and counts as the overall share. Rashba's pattern makes up 33% of the spins' squared length, with the same weights.", "Spins at the conduction edge: the band's two branches lie within 1 meV of each other. Near Γ they part by 2αk, with a linear coefficient α of 0.09 eV Å roughly along [2 0 3], under 0.05 along [0 1 0], and next to nothing at right angles to both. The spins mix Rashba's pattern with Dresselhaus's. Their component along any one axis makes up at most 87% of their squared length, with each direction of k weighted by its splitting squared. Rashba's pattern makes up 66% of the spins' squared length, with the same weights.", "The remaining notes are on the crystal's structure and ground state.", "The crystal's relaxation moved far from the starting structure."]}, "run_times": {"this_property": ["r²SCAN+SOC single point with band energies (11 atoms, 100 k-points, with a search for the band edges over many further k-points): 33 s on 16 vCPUs (Intel Xeon)."]}}